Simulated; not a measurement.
{"formula": "La11Y5O24", "space_group": "C2", "property": "surface energy and band edges", "of": {"face": "(1 1 0)", "terminations": ["LaO2, with Y2O2 at 0.28 Å, LaO2 at 0.58 Å and LaO3 at 2.06 Å beneath it as cut", "La3O4, with LaO2 at 0.31 Å beneath it as cut"]}, "method": {"name": "r²SCAN on a slab, with HSE06 for the band edges that are marked so", "program": "dft", "known_error": "In our tests on ten faces, ionisation energies were on average 0.4 eV off in HSE06 and 0.8 in r²SCAN, and up to 1.1 and 1.7 too low (MgO), and seven faces' affinities 0.3 and 0.4 eV off on average, and up to 0.9 and 1.2; the surface energy is untested."}, "notes": ["The band edges are the crystal's own, and leave out the face's states in the gap, which either side may hold.", "The cut breaks 10.3 La–O (2.41 to 2.47 Å) and 3.4 Y–O (2.31 to 2.33 Å) bonds per nm², for the two new faces together.", "The slab's two sides differ, so its energy and stress are their means, and any pair of numbers is in the order of the terminations.", "The slab is bare and stoichiometric. A learned potential (PET-OMat) chose its cut and starting positions, from which r²SCAN relaxed it, with its middle held. A reconstruction may have been missed.", "The remaining notes are on the crystal's structure and ground state.", "The gap in r²SCAN is typically 20 to 30% too narrow, by our tests."], "caution": "Some of these results are doubtful; see the notes after them.", "values": {"mean_surface_energy_J_per_m2": 0.96, "ionisation_energy_eV": [4.84, 4.03], "electron_affinity_eV": [1.28, 0.47], "ionisation_energy_hse06_eV": [5.5, 4.67], "electron_affinity_hse06_eV": [0.89, 0.06], "empty_surface_states_below_conduction_bottom_eV": 0.37, "mean_tensile_surface_stress_averaged_over_directions_N_per_m": 0.4, "outer_atoms_move_out_from_slab_middle_A": [{"O": -0.12, "La": -0.1}, {"O": {"least": -0.28, "greatest": -0.05}, "La": -0.13}]}, "structure": {"cell": {"a": 15.718, "b": 11.13, "c": 11.132, "beta": 134.73}, "sites": [["La", "2a", 0, 0, 0], ["La", "2a", 0, 0.4984, 0], ["La", "2b", 0, 0.937, 0.5], ["La", "4c", 0.2164, 0.4661, 0.4687], ["La", "4c", 0.22, 0.9683, 0.9707], ["La", "4c", 0.2474, 0.7151, 0.7157], ["La", "4c", 0.2494, 0.2198, 0.779], ["Y", "2b", 0, 0.4321, 0.5], ["Y", "4c", 0.0005, 0.2191, 0.7487], ["Y", "4c", 0.0018, 0.7154, 0.7498], ["O", "4c", 0.0895, 0.5838, 0.4798], ["O", "4c", 0.0953, 0.8442, 0.9792], ["O", "4c", 0.0965, 0.0921, 0.7115], ["O", "4c", 0.0962, 0.3439, 0.2123], ["O", "4c", 0.1237, 0.3587, 0.7713], ["O", "4c", 0.1267, 0.0831, 0.2828], ["O", "4c", 0.1263, 0.8492, 0.4712], ["O", "4c", 0.1269, 0.5836, 0.974], ["O", "4c", 0.1284, 0.3151, 0.5094], ["O", "4c", 0.1344, 0.1244, 0.0101], ["O", "4c", 0.1348, 0.6225, 0.2612], ["O", "4c", 0.1353, 0.8141, 0.7584]], "relaxed_in": "r²SCAN", "starting_structure": "a guess, made by putting other elements into another crystal's structure, and relaxing or resizing it with learned potentials", "slab": {"atoms": 120, "thickness_A": 23.6, "surface_cell": {"a": 9.63, "b": 9.67, "gamma": 70.4}}}, "ground_state": {"method": "r²SCAN", "program": "dft", "energy_above_hull_meV_per_atom": 26, "magnetic_order": "none"}, "notes_on_the_results": {"notes": ["The lowest of the face's empty states lies only 0.85 eV under the lower of the two vacuum levels. If it's on that side, it may reach well outside the face.", "Another cut of this face gives 0.98 J/m², as the mean of its two sides."]}, "run_times": {"this_property": ["The learned potential PET-OMat, first guess at the structure, which DFT may not use (40 atoms): 11 s on 4 vCPUs (AMD EPYC).", "The learned potential PET-OMat, screening and relaxations of candidate slabs, 4 runs: from 62 s (at most 128 atoms, 1 face) to 6.1 min (at most 128 atoms, 12 faces) on 16 vCPUs, summing to 13 min.", "r²SCAN single point, 23 runs: from 23 s (40 atoms, 36 k-points) to 5.3 min (240 atoms, 4 k-points, cell with vacuum) on 16 vCPUs (AMD EPYC), summing to 39 min.", "r²SCAN relaxation in a fixed cell, 10 runs (4 k-points, cell with vacuum): from 44 s (80 atoms, 5 steps) to 8.1 min (240 atoms, 6 steps) on 16 vCPUs (AMD EPYC), summing to 22 min.", "r²SCAN single point with band energies, 6 runs: from 14 s (40 atoms, 16 k-points, bands at 1 k-point) to 14 min (240 atoms, 4 k-points, bands at 14 k-points, cell with vacuum) on 16 vCPUs (AMD EPYC), summing to 32 min.", "r²SCAN single point with band energies (40 atoms, 2×2×2 k-mesh, bands at 1 k-point): 24 s on 4 vCPUs (AMD EPYC).", "HSE06 single point (40 atoms, 2×2×2 k-mesh): 33 s on 32 vCPUs (AMD EPYC).", "HSE06 single point, 5 runs (cell with vacuum): from 2.6 min to 3.2 min (both of those: 80 atoms, 4 k-points) on 16 vCPUs (AMD EPYC), summing to 14 min.", "Together these used 33 vCPU-hours.", "These runs were for 5 cuts of its faces together."]}}